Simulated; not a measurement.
{"formula": "Li2ZnGe", "space_group": "F-43m", "property": "relaxed structure and ground state", "method": {"name": "PBE", "program": "VASP 6.6.1", "in_general": "The crystal is relaxed with density functional theory in VASP, a plane-wave PAW code, using PBE, a GGA functional, with spin. DFT starts from a learned potential's guess (PET-MAD or PET-OMat) where that lies near the starting structure, and from the starting structure too where the guess goes far. A few collinear magnetic orders are tried wherever a moment survives, and the relaxation keeps the starting symmetry unless such an order lowers it. All this is at 0 K, for perfectly ordered crystals, without zero-point energy, spin–orbit coupling, a Hubbard U or long-range dispersion forces. VASP gives the energies, forces and stresses, and our own optimiser moves the atoms and the cell, with the stress corrected for the finite cutoff."}, "values": {"volume_Å3_per_atom": 14.66, "density_g_per_cm3": 4.3, "formation_energy_eV_per_atom": -0.332, "band_gap_eV": 0.0, "magnetic_order": "none"}, "structure": {"cell": {"a": 6.168}, "sites": [["Li", "4a", 0, 0, 0], ["Li", "4c", 0.25, 0.25, 0.25], ["Zn", "4b", 0.5, 0.5, 0.5], ["Ge", "4d", 0.75, 0.75, 0.75]], "relaxed_in": "PBE", "starting_structure": "a measured one from the Crystallography Open Database", "before_relaxation": {"space_group": "F-43m", "cell": {"a": 6.114}, "sites": [["Li", "4a", 0, 0, 0], ["Li", "4c", 0.25, 0.25, 0.25], ["Zn", "4b", 0.5, 0.5, 0.5], ["Ge", "4d", 0.75, 0.75, 0.75]]}}, "measured": ["Measured at an unlisted temperature: a = 6.114 Å (Solid State Sciences 8, 208, 2006; COD 1528672). The relaxed volume is 2.7% larger."], "notes_on_the_results": {"notes": ["Relaxed Li₂ZnGe: space group F-43m, 4 atoms in the primitive cell, 14.66 Å³ per atom, 4.30 g/cm³", "Neighbours: Li1 has 4 Li at 2.67 Å, 4 Ge at 2.67 Å and 6 Zn at 3.08 Å. Li2 has 4 Zn at 2.67 Å, 4 Li at 2.67 Å and 6 Ge at 3.08 Å. Zn has 10 Li (4 at 2.67 and 6 at 3.08 Å) and 4 Ge at 2.67 Å. Ge has 10 Li (4 at 2.67 and 6 at 3.08 Å) and 4 Zn at 2.67 Å.", "Formation energy: −0.332 eV per atom, from bcc Li (space group Im-3m), hcp Zn (space group P6_3/mmc) and Ge (space group Fd-3m).", "Magnetism: no moments survive from a start with parallel spins.", "Band gap (PBE): none, or under 0.05 eV, as the valence and conduction bands touch or nearly do. The density of states at the Fermi level, averaged over about 0.1 eV, is 0.03 per eV per atom."]}, "run_times": {"this_calculation": ["VASP, PBE single point (4 atoms, 5×5×5 k-mesh, spin-polarised, light settings): 8 s on 16 vCPUs (AMD EPYC).", "The learned potential PET-OMat, finite-difference Hessian to precondition DFT's relaxation, 3 runs (4 atoms): 8 to 9 s each on 4 vCPUs, summing to 25 s.", "VASP, PBE relaxation, 3 runs (4 atoms): from 11 s (7×7×7 k-mesh, 2 steps) to 21 s (12×12×12 k-mesh, 2 steps) on 16 vCPUs (AMD EPYC), summing to 45 s.", "VASP, PBE single point with band energies (4 atoms, 9×9×9 k-mesh, bands at 324 k-points): 40 s on 16 vCPUs (AMD EPYC).", "Together these used 26 vCPU-minutes."]}}